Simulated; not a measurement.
{"formula": "U2Se3S", "space_group": "C2/m", "property": "refractive index and optical absorption", "method": {"name": "r²SCAN+rVV10 by independent particles, moved to HSE06's gap, without excitons, local fields, phonons or spin–orbit coupling", "program": "dft", "known_error": "We have no test on magnets, and in our tests on 54 other crystals with direct gaps over 1.2 eV, it missed the refractive index measured below the gap by 3% on average."}, "notes": ["Spin–orbit coupling, which is left out, splits a partly filled f shell, and may change the gap and this spectrum markedly.", "The onsets share the error of HSE06's gap. We have no test on such magnets, and in our tests on four magnetic dioxides of actinides HSE06 missed the measured gap by 0.3 eV on average.", "The remaining notes are on the crystal's structure and ground state.", "A partly filled 5f shell has several states in r²SCAN, and a calculation can end in one that is up to 0.1 eV per atom above the lowest, with another gap and another ranking of the magnetic orders.", "The ground state's moments on uranium are the spins alone, without the orbital moments that spin–orbit coupling brings. The real moments on uranium, and their order, may be quite different, or they may vanish.", "r²SCAN puts the filled 5f levels of uranium too high and the empty ones too low, so the real gap may be much wider than r²SCAN's.", "r²SCAN+rVV10 can choose the wrong magnetic order, or give one to a crystal that really has none."], "caution": "Some of these results are doubtful; see the notes after them.", "values": {"refractive_index_at_long_wavelengths": 2.82, "electronic_permittivity": 7.96, "refractive_index_at_589_nm": 3.75, "refractive_index_at_589_nm_by_polarisation": {"at 21° from c": 2.86, "at 47° from a": 4.39, "along b": 3.99}, "birefringence_at_long_wavelengths": 0.403, "birefringence_at_589_nm": 1.533, "abbe_number": null, "onset_of_direct_absorption_at_1_per_μm_eV": 2.06, "onset_above_band_gap_eV": 0.25, "onset_of_direct_absorption_at_10_per_μm_eV": 2.07, "direct_absorption_at_589_nm_per_μm": 15, "efficiency_of_an_ideal_solar_cell_0.5_μm_thick_by_direct_absorption_percent": 18.3}, "structure": {"cell": {"a": 16.13, "b": 4.297, "c": 10.757, "beta": 116.65}, "sites": [["U", "4i", 0.1142, 0, 0.4273], ["U", "4i", 0.3584, 0, 0.1713], ["Se", "4i", 0.1614, 0, 0.0138], ["Se", "4i", 0.2793, 0, 0.3855], ["Se", "4i", 0.4499, 0, 0.769], ["S", "4i", 0.0738, 0, 0.6556]], "relaxed_in": "r²SCAN+rVV10", "starting_structure": "a calculated one from the Alexandria database"}, "ground_state": {"method": "r²SCAN+rVV10", "program": "dft", "energy_above_hull_meV_per_atom": 35, "magnetic_order": "antiferromagnetic", "kind_of_order_is_decided_in_this_method": false}, "notes_on_the_results": {"notes": ["Every transition is moved up by 1.71 eV, which makes the least direct gap 2.06 eV, as in HSE06. The band gap in HSE06 is 1.82 eV, and without phonons nothing is absorbed between the two.", "The transition across r²SCAN+rVV10's least direct gap is weak: its Kane energy 2|p|²/m is 0.07 eV, as a mean over polarisations. The first transition at that point whose mean Kane energy is 1 eV or more lies 2.48 eV higher. But absorption is strong just above that gap, so the transition across the least direct gap doesn't describe the edge.", "Some polarisation reaches 1 per μm at 2.06 eV, and at 2.22 eV all of them do, a spread of 0.16 eV. The first polarisation lies at 42° from a and the last at 28° from c, 77° apart.", "Up to 9 eV, the mean ε₂, smoothed by 0.1 eV, has peaks of 6.5 at 2.3 eV, 5.1 at 2.8 eV and 8.0 at 5.0 eV.", "Light of 589 nm lies above the direct gap, so the index there is the real part of a complex one, which we haven't tested and which can change fast with the wavelength. The mean index doesn't rise from 656 nm to 486, where it is 3.31 and 3.06, so it has no Abbe number.", "The mean indices, the absorption, its onsets and the efficiency are from n and k averaged over the three principal polarisations, whose permittivities are the eigenvalues of the complex tensor. The electronic permittivity is the mean of those eigenvalues in the static limit, and so needn't be the mean index squared. At 589 nm the three polarisations have indices of 2.87, 3.99 and 4.40, and coefficients 4πk/λ of 0.15, 1.0 and 45 per μm. The onsets that are given for single polarisations are for linear ones, which needn't be these. Where the polarisations differ much, a real film or powder can be far from their mean, depending on its grains' size and orientation.", "Sunlight (AM1.5G) offers 19.2 mA/cm² above the band gap of 1.82 eV, of which a film 500 nm thick on a mirror, with no reflection at its front, absorbs 13.2 by direct transitions. With only the radiative loss of a perfect absorber with that gap, a film's efficiency would be 18.3%. That is as uncertain as the absorption near the edge.", "The shift exceeds the gap that it corrects, so the strength of the absorption near the edge is uncertain. Where that absorption is strong, the index is uncertain too, even at long wavelengths. In a magnet one shift for all transitions is crude, and those within an ion's own shell, which colour many such crystals, are missing. With uranium, spin–orbit coupling could lower the edge by anything from almost nothing to about 1.2 eV, and no value from this spectrum is corrected for that. If p, d or f levels of uranium form a band edge, spin–orbit coupling mixes them, which can brighten a weak or forbidden transition, though not one that parity forbids, and can shrink the spread between polarisations. r²SCAN+rVV10 misplaces the f levels of uranium, so the transitions from or to them are unreliable."]}, "run_times": {"this_property": ["HSE06 single point with band energies, 2 runs (24 atoms, 15 k-points, bands at 7 k-points, spin-polarised): 86 to 88 min each on 32 vCPUs (Intel Xeon).", "PBEsol+U single point, 2 runs (24 atoms, 5 k-points, spin-polarised): 1.7 to 23 min each on 4 vCPUs (Intel Xeon).", "PBEsol+U search for the lowest filling of the orbitals (24 atoms, 5 k-points, spin-polarised, light settings): 7.0 min on 16 vCPUs (AMD EPYC).", "HSE06 single point with band energies, with its SCF unconverged (24 atoms, 15 k-points, bands at 7 k-points, spin-polarised): 5.5 min on 32 vCPUs (Intel Xeon).", "r²SCAN+rVV10 single point with independent-particle optics, 2 runs (24 atoms, 144 k-points, spin-polarised): 26 min (1 k-point for the optics, 127 empty bands) and 1.7 h (215 empty bands, k·p interpolation between the k-points) on 32 vCPUs (Intel Xeon).", "Together these used 167 vCPU-hours."]}}